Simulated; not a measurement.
{"formula": "Sr2Ca(BO3)2", "space_group": "C2/m", "property": "lattice thermal conductivity", "of": {"temperature_K": 300}, "method": {"name": "the phonons' Boltzmann equation with three-phonon, four-phonon and isotope scattering, and wave-like tunnelling between branches, on forces from r²SCAN", "program": "The DFT code, phono3py 4.13 and FourPhonon 1.3, with our own scripts for the force constants", "known_error": "In our test of r²SCAN near 300 K on 44 crystals that are bonded in three dimensions, it lay typically 13% above single crystals' measured values and 50% above polycrystals', and one in ten was off by a factor of 2."}, "notes": ["The crystal is taken as perfectly ordered, and any mixing of its elements on one kind of site, as in a solid solution, would usually lower the conductivity, and greatly if their masses differ widely.", "The conductivity is a mean over directions, for the perfect lattice as it is at 0 K, whether or not that survives to this temperature.", "The force constants were fitted to the forces in 128 randomly displaced supercells, with Born charges found by perturbation theory with r²SCAN.", "The strongest bonds set the cubic forces' share, which says little of a loosely held atom.", "The carriers' medians are weighted by the heat that each mode carries, and that of the free path needn't be the product of the other two. These medians follow whichever modes still carry the heat, so more scattering can raise them.", "Branches are counted from the lowest at each wavevector.", "The phonons' mesh has 810 wavevectors, and a listed mode's share of the heat is that of all its equivalent wavevectors together. The modes nearest Γ also stand for the longer waves that the mesh misses, so their shares, and those of the lowest frequencies, depend on the mesh.", "Tunnelling between branches is in the conductivity, and is left out of the shares of the heat and of the medians.", "An element's sites are numbered in the order in which the structure lists them.", "Wavevectors q are in the reciprocal axes of the conventional cell.", "The remaining notes are on the crystal's structure and ground state.", "The gap in r²SCAN is typically 20 to 30% too narrow, by our tests."], "structure": {"cell": {"a": 9.281, "b": 5.287, "c": 6.437, "beta": 119.08}, "sites": [["Sr", "4i", 0.2048, 0, 0.6831], ["Ca", "2a", 0, 0, 0], ["B", "4i", 0.4513, 0, 0.2524], ["O", "4i", 0.2827, 0, 0.1508], ["O", "8j", 0.0387, 0.2752, 0.2984]], "relaxed_in": "r²SCAN", "starting_structure": "a calculated one, made by putting other elements into a structure from the Materials Project or the Crystallography Open Database and relaxing it with the learned potential PET-OMat"}, "values": {"conductivity_W_per_m_K": 3.0, "conductivity_by_axis_W_per_m_K": {"a": 3.7, "b": 2.4, "c": 2.8}, "principal_conductivities_W_per_m_K": [2.4, 2.8, 3.9], "isotopically_pure_conductivity_W_per_m_K": 3.1, "conductivity_in_100_nm_grains_W_per_m_K": 2.4, "conductivity_by_axis_within_one_100_nm_grain_W_per_m_K": {"a": 2.9, "b": 2.1, "c": 2.2}, "frequency_below_which_heat_is_carried_in_100_nm_grains_cm-1": {"50%": 78, "90%": 284}, "percent_of_heat_by_the_lowest_three_branches_in_100_nm_grains": 63, "lattice_thermal_diffusivity_mm2_per_s": 1.3, "isochoric_heat_capacity_MJ_per_m3_K": 2.29, "heat_carriers": {"median_free_path_nm": 16, "median_speed_km_per_s": 3.3, "median_lifetime_ps": 4.2, "percent_of_heat_capacity_that_carries_half_the_heat": 0.76}, "frequency_below_which_heat_is_carried_cm-1": {"50%": 66, "90%": 259}, "percent_of_heat_by_frequency_cm-1": {"0 to 50": 35, "50 to 100": 35, "100 to 150": 8, "150 to 200": 6, "200 to 250": 6, "250 to 300": 4, "300 to 350": 3, "over 350": 4}, "percent_of_heat_by_branch": {"1": 20, "2": 30, "3": 21, "4": 2, "5": 1, "6": 1, "7 to 33": 24}, "modes_that_carry_the_most_heat": [{"branch": 2, "at": "q = (0, 0, 1/9)", "equivalent_wavevectors": 2, "frequency_cm-1": 24, "speed_km_per_s": 4.4, "lifetime_ps": 79, "percent_of_heat": 7.1}, {"branch": 2, "at": "q = (1/5, 0, −1/9)", "equivalent_wavevectors": 2, "frequency_cm-1": 31, "speed_km_per_s": 4.0, "lifetime_ps": 28, "percent_of_heat": 2.4}, {"branch": 3, "at": "q = (1/5, 0, 0)", "equivalent_wavevectors": 2, "frequency_cm-1": 63, "speed_km_per_s": 7.4, "lifetime_ps": 8.2, "percent_of_heat": 2.3}, {"branch": 3, "at": "q = (1/5, 0, −1/9)", "equivalent_wavevectors": 2, "frequency_cm-1": 51, "speed_km_per_s": 7.0, "lifetime_ps": 8.6, "percent_of_heat": 2.2}, {"branch": 3, "at": "q = (0, 0, 1/9)", "equivalent_wavevectors": 2, "frequency_cm-1": 37, "speed_km_per_s": 5.5, "lifetime_ps": 15, "percent_of_heat": 2.0}, {"branch": 1, "at": "q = (1/5, 1/9, −1/9)", "equivalent_wavevectors": 4, "frequency_cm-1": 34, "speed_km_per_s": 3.7, "lifetime_ps": 16, "percent_of_heat": 1.9}, {"branch": 2, "at": "q = (0, 1/9, 1/9)", "equivalent_wavevectors": 4, "frequency_cm-1": 34, "speed_km_per_s": 3.8, "lifetime_ps": 14, "percent_of_heat": 1.8}, {"branch": 3, "at": "q = (1/5, 1/9, 0)", "equivalent_wavevectors": 4, "frequency_cm-1": 73, "speed_km_per_s": 6.3, "lifetime_ps": 4.8, "percent_of_heat": 1.6}], "heat_capacity_weighted_anharmonic_linewidth_percent_of_frequency": 3.1, "cubic_forces_at_classical_thermal_displacements_percent_of_harmonic": 14, "four_phonon_percent_of_heat_carrying_phonons_scattering": 12, "tunnelling_percent_of_conductivity": 12}, "ground_state": {"method": "r²SCAN", "program": "dft", "energy_above_hull_meV_per_atom": 4, "magnetic_order": "none"}, "notes_on_the_results": {"notes": ["The direction of the lowest principal value lies along b.", "The conductivity would be 13% higher without four-phonon scattering, and unchanged in the relaxation-time approximation.", "Our own correction for the longest sound waves, which phono3py's mesh samples poorly, gives 13% of the conductivity.", "The grains' walls are taken to scatter every phonon. The conductivity in grains includes 0.36 W/(m K) of tunnelling, which was calculated again with the walls' scattering added to the modes' widths. The values by axis within one grain include tunnelling.", "Tunnelling isn't calculated again for the mean values without four-phonon scattering and with one isotope of each element, but is held at 0.36 W/(m K).", "By the fitted force constants, the lowest optical mode at Γ is 111 cm⁻¹, moving the atoms mostly along b, with 85% of its kinetic energy on Sr and 14% on O (14% on O2); and the lowest mode of the waves that double the cell, at q = (1/2, 1/2, 0), is 64 cm⁻¹, moving the atoms mostly along c, with 61% of its kinetic energy on Sr, 26% on O (21% on O2) and 13% on Ca. A mode can be low because its atoms are heavy, so these shares needn't show which atom is held most loosely.", "A separate calculation of its harmonic spectrum, by frozen waves, found no imaginary mode at its own wavevectors."]}, "run_times": {"this_property": ["Drawing of randomly displaced supercells: 2 s on 4 vCPUs (AMD EPYC).", "r²SCAN single point, 116 runs: from 7 s (33 atoms, 6 k-points) to 27 s (44 atoms, 2×2×2 k-mesh) on 4 vCPUs (AMD EPYC), summing to 27 min.", "r²SCAN single point, 16 runs: from 6 s (55 atoms, 2×2×2 k-mesh) to 11 s (55 atoms, 12 k-points) on 16 vCPUs (AMD EPYC), summing to 2.2 min.", "r²SCAN DFPT permittivity and Born charges with their ground state (11 atoms, 72 k-points, further k-points of its own for the field's response): 13 s on 16 vCPUs (AMD EPYC).", "phono3py and FourPhonon, phonon Boltzmann transport with three-phonon scattering and randomly sampled four-phonon processes, after a fit of force constants to given forces (11 atoms, 810 three-phonon q-points): 6.7 min on 16 vCPUs (AMD EPYC).", "Together these used 4.2 vCPU-hours."]}}